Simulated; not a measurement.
{"formula": "InGa2AlS6", "space_group": "C2/c", "property": "electric field gradients and quadrupole couplings", "method": {"name": "r²SCAN", "program": "dft", "known_error": "In our tests on 74 crystals, 83 quadrupole couplings of various elements lay typically 10% from the measured ones, and within 25% four times in five, though small ones can be far off."}, "notes": ["The gradients are for atoms at rest. Vzz is the tensor's principal value of largest size. A coupling is the size of eQVzz/h, for the isotope's tabulated quadrupole moment Q (Stone, IAEA, INDC(NDS)-0833, 2021). A site's number counts its element's sites in the structure's order.", "Spin–orbit coupling is left out, which can move the gradients at and beside In. In our tests it moved some heavy elements' by next to nothing, and Bi's in Bi₂Se₃ by over half.", "The remaining notes are on the crystal's structure and ground state.", "The gap in r²SCAN is typically 20 to 30% too narrow, by our tests."], "caution": "Some of these results are doubtful; see the notes after them.", "structure": {"cell": {"a": 11.957, "b": 10.953, "c": 6.369, "beta": 102.04}, "sites": [["In", "4e", 0, 0.2326, 0.25], ["Ga", "8f", 0.192, 0.0935, 0.8027], ["Al", "4e", 0, 0.5976, 0.25], ["S", "8f", 0.1085, 0.4213, 0.1141], ["S", "8f", 0.1273, 0.2663, 0.6228], ["S", "8f", 0.1314, 0.0768, 0.1133]], "relaxed_in": "r²SCAN", "starting_structure": "a calculated one from the Alexandria database"}, "values": {"sites": {"In": {"Vzz_1e21_V_per_m2": -7.11, "asymmetry": 0.07, "isotope": "115In", "quadrupole_coupling_size_MHz": 133, "highest_NQR_line_MHz": 22.1}, "Ga": {"Vzz_1e21_V_per_m2": -2.5, "asymmetry": 0.99, "isotope": "69Ga", "quadrupole_coupling_size_MHz": 10.4, "highest_NQR_line_MHz": 5.96}, "Al": {"Vzz_1e21_V_per_m2": -0.63, "asymmetry": 0.82, "Vzz_axis": "at 76° to its shortest bond (to S)", "isotope": "27Al", "quadrupole_coupling_size_MHz": 2.22, "highest_NQR_line_MHz": 0.605}, "S1": {"Vzz_1e21_V_per_m2": 6.11, "asymmetry": 0.32, "isotope": "33S", "quadrupole_coupling_size_MHz": 10.3, "highest_NQR_line_MHz": 5.21}, "S2": {"Vzz_1e21_V_per_m2": -11.5, "asymmetry": 0.66, "isotope": "33S", "quadrupole_coupling_size_MHz": 19.2, "highest_NQR_line_MHz": 10.3}, "S3": {"Vzz_1e21_V_per_m2": -16.2, "asymmetry": 0.16, "isotope": "33S", "quadrupole_coupling_size_MHz": 27.2, "highest_NQR_line_MHz": 13.6}}}, "ground_state": {"method": "r²SCAN", "program": "dft", "energy_above_hull_meV_per_atom": 43, "magnetic_order": "none"}, "notes_on_the_results": {"notes": ["By Löwdin's projections, Al's p orbital along the axis of Vzz holds 0.56 electrons, and the two across it 0.55 each on average. These counts move charge from anions to cations, so they compare only between sites with like neighbours, and to about 0.03 electron. In our tests an imbalance of under 0.2 electron followed the gradient poorly.", "Where the asymmetry is near 1, Vzz's sign and axis say little."]}, "run_times": {"this_property": ["r²SCAN single point with electric field gradients (20 atoms, 108 k-points): 9 s on 16 vCPUs (AMD EPYC).", "r²SCAN single point (20 atoms, 108 k-points): 15 s on 16 vCPUs (AMD EPYC).", "Together these used 6.4 vCPU-minutes."]}}